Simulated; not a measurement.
{"series": "A free film of a compound in the phase monoclinic (P2₁/c) with (-101) faces, 8 layers of cations thick, at its crystal's own lattice, with 3 × (O replaced by NH) on each face of the cell", "what_changes": "the compound", "about": "These values are gathered from the members' own records, and the series may have further members that aren't given here. A pair of members is compared in the methods that have both. The methods disagree on it if two put it in opposite orders, each by more than any stated margin, and it's otherwise too close to tell if one is within that margin. Signs are counted likewise. A percentage is null where the mean size is within the margin. Agreement between methods doesn't show that they're right.", "quantities": [{"quantity": "the mean surface energy of its two faces, against free NH3 and H2O at 0 K, in J/m²", "methods_and_checks": ["Single points, in VASP unless another code is named, on r²SCAN+rVV10 structures that the learned potential PET-MAD searched, at 0 K with static nuclei. One-shot HSE06 is HSE06's energy and levels on r²SCAN+rVV10's orbitals, without self-consistency. It hasn't been checked against measurements. A search with twice the effort, from another seed, found a lower form, by over 0.02 J/m², in 3 of 34 films with an ending or moved ions that keep their phase. The largest gain was 0.09 J/m², or 8% of their mean surface energy. The records give the forms so found, but a film with no such start may have missed as much."], "members": [{"member": "HfO2", "r²SCAN+rVV10": 3.196, "r²SCAN": 3.009, "PBEsol": 2.7, "LDA": 2.907, "one-shot HSE06": 2.736, "HSE06": 2.729}, {"member": "ZrO2", "r²SCAN+rVV10": 3.022, "r²SCAN": 2.852, "PBEsol": 2.58, "LDA": 2.783, "one-shot HSE06": 2.627, "HSE06": 2.627}, {"member": "Hf0.5Zr0.5O2", "r²SCAN+rVV10": 3.103, "r²SCAN": 2.924, "PBEsol": 2.635, "LDA": 2.84, "one-shot HSE06": 2.677, "HSE06": 2.673}], "agreement": {"margin": 0.02, "all methods": {"on_each_member's_sign": {"agree": 3, "disagree": 0}, "on_each_pair's_order": {"agree": 3, "disagree": 0}}, "r²SCAN against r²SCAN+rVV10": {"on_each_member's_sign": {"agree": 3, "disagree": 0}, "on_each_pair's_order": {"agree": 3, "disagree": 0}, "mean_difference": -0.179, "mean_absolute_difference_as_percent_of_the_mean_size": 5.8, "mean_absolute_difference_in_changes_between_members_as_percent_of_their_mean_size": 9.8}, "PBEsol against r²SCAN+rVV10": {"on_each_member's_sign": {"agree": 3, "disagree": 0}, "on_each_pair's_order": {"agree": 3, "disagree": 0}, "mean_difference": -0.469, "mean_absolute_difference_as_percent_of_the_mean_size": 15.1, "mean_absolute_difference_in_changes_between_members_as_percent_of_their_mean_size": 31.0}, "LDA against r²SCAN+rVV10": {"on_each_member's_sign": {"agree": 3, "disagree": 0}, "on_each_pair's_order": {"agree": 3, "disagree": 0}, "mean_difference": -0.264, "mean_absolute_difference_as_percent_of_the_mean_size": 8.5, "mean_absolute_difference_in_changes_between_members_as_percent_of_their_mean_size": 28.7}, "one-shot HSE06 against r²SCAN+rVV10": {"on_each_member's_sign": {"agree": 3, "disagree": 0}, "on_each_pair's_order": {"agree": 3, "disagree": 0}, "mean_difference": -0.427, "mean_absolute_difference_as_percent_of_the_mean_size": 13.7, "mean_absolute_difference_in_changes_between_members_as_percent_of_their_mean_size": 37.4}, "HSE06 against r²SCAN+rVV10": {"on_each_member's_sign": {"agree": 3, "disagree": 0}, "on_each_pair's_order": {"agree": 3, "disagree": 0}, "mean_difference": -0.431, "mean_absolute_difference_as_percent_of_the_mean_size": 13.9, "mean_absolute_difference_in_changes_between_members_as_percent_of_their_mean_size": 41.4}}}, {"quantity": "the film's energy over the compound's usual crystal, against free NH3 and H2O at 0 K, in meV per cation", "methods_and_checks": ["Single points, in VASP unless another code is named, on r²SCAN+rVV10 structures that the learned potential PET-MAD searched, at 0 K with static nuclei. One-shot HSE06 is HSE06's energy and levels on r²SCAN+rVV10's orbitals, without self-consistency. It hasn't been checked against measurements. A search with twice the effort, from another seed, found a lower form, by over 0.02 J/m², in 3 of 34 films with an ending or moved ions that keep their phase. The largest gain was 0.09 J/m², or 8% of their mean surface energy. The records give the forms so found, but a film with no such start may have missed as much."], "members": [{"member": "HfO2", "r²SCAN+rVV10": 865.0, "r²SCAN": 814.3, "PBEsol": 730.6, "LDA": 786.6, "one-shot HSE06": 740.4, "HSE06": 738.5}, {"member": "ZrO2", "r²SCAN+rVV10": 834.1, "r²SCAN": 787.2, "PBEsol": 712.2, "LDA": 768.2, "one-shot HSE06": 725.1, "HSE06": 725.0}, {"member": "Hf0.5Zr0.5O2", "r²SCAN+rVV10": 848.1, "r²SCAN": 799.3, "PBEsol": 720.4, "LDA": 776.4, "one-shot HSE06": 731.7, "HSE06": 730.7}], "agreement": {"margin": 3.0, "all methods": {"on_each_member's_sign": {"agree": 3, "disagree": 0}, "on_each_pair's_order": {"agree": 3, "disagree": 0}}, "r²SCAN against r²SCAN+rVV10": {"on_each_member's_sign": {"agree": 3, "disagree": 0}, "on_each_pair's_order": {"agree": 3, "disagree": 0}, "mean_difference": -48.8, "mean_absolute_difference_as_percent_of_the_mean_size": 5.7, "mean_absolute_difference_in_changes_between_members_as_percent_of_their_mean_size": 12.3}, "PBEsol against r²SCAN+rVV10": {"on_each_member's_sign": {"agree": 3, "disagree": 0}, "on_each_pair's_order": {"agree": 3, "disagree": 0}, "mean_difference": -128.0, "mean_absolute_difference_as_percent_of_the_mean_size": 15.1, "mean_absolute_difference_in_changes_between_members_as_percent_of_their_mean_size": 40.5}, "LDA against r²SCAN+rVV10": {"on_each_member's_sign": {"agree": 3, "disagree": 0}, "on_each_pair's_order": {"agree": 3, "disagree": 0}, "mean_difference": -72.0, "mean_absolute_difference_as_percent_of_the_mean_size": 8.5, "mean_absolute_difference_in_changes_between_members_as_percent_of_their_mean_size": 40.5}, "one-shot HSE06 against r²SCAN+rVV10": {"on_each_member's_sign": {"agree": 3, "disagree": 0}, "on_each_pair's_order": {"agree": 3, "disagree": 0}, "mean_difference": -117.0, "mean_absolute_difference_as_percent_of_the_mean_size": 13.7, "mean_absolute_difference_in_changes_between_members_as_percent_of_their_mean_size": 50.5}, "HSE06 against r²SCAN+rVV10": {"on_each_member's_sign": {"agree": 3, "disagree": 0}, "on_each_pair's_order": {"agree": 3, "disagree": 0}, "mean_difference": -118.0, "mean_absolute_difference_as_percent_of_the_mean_size": 13.9, "mean_absolute_difference_in_changes_between_members_as_percent_of_their_mean_size": 56.3}}}, {"quantity": "the film's gap, in eV", "methods_and_checks": ["Single points, in VASP unless another code is named, on r²SCAN+rVV10 structures that the learned potential PET-MAD searched, at 0 K with static nuclei. One-shot HSE06 is HSE06's energy and levels on r²SCAN+rVV10's orbitals, without self-consistency. The crystals' ionisation energies in HSE06, one-shot or self-consistent, against 9 from photoemission on oxides and GaN: 7% off on average (our mark is 10%), and 3 are too large in size; the changes between them are 71% off (mark 50%), and 24 of 27 go the right way. This missed our marks. A search with twice the effort, from another seed, found a lower form, by over 0.02 J/m², in 3 of 34 films with an ending or moved ions that keep their phase. The largest gain was 0.09 J/m², or 8% of their mean surface energy. The records give the forms so found, but a film with no such start may have missed as much. With hydrogen on the faces, the levels depend on which of several nearly tied arrangements is lowest. In 33 of our first 94 watered films with several forms, those within 0.1 eV of each other differed by over 0.5 eV in the vacuum's step, and by up to 1.9 eV, or 30% of an ionisation energy. One-shot gaps are wider than self-consistent ones by 10% in TiO2, 32% in CeO2, and within 5% of them in our other compounds that had both."], "members": [{"member": "HfO2", "r²SCAN+rVV10": 3.94, "one-shot HSE06": 4.63, "HSE06": 4.51}, {"member": "ZrO2", "r²SCAN+rVV10": 3.68, "one-shot HSE06": 4.74, "HSE06": 4.61}, {"member": "Hf0.5Zr0.5O2", "r²SCAN+rVV10": 3.8, "one-shot HSE06": 4.73, "HSE06": 4.57}], "agreement": {"margin": 0.05, "all methods": {"on_each_member's_sign": {"agree": 3, "disagree": 0}, "on_each_pair's_order": {"agree": 0, "disagree": 2, "too_close_to_tell": 1}}, "one-shot HSE06 against r²SCAN+rVV10": {"on_each_member's_sign": {"agree": 3, "disagree": 0}, "on_each_pair's_order": {"agree": 0, "disagree": 2, "too_close_to_tell": 1}, "mean_difference": 0.893, "mean_absolute_difference_as_percent_of_the_mean_size": 23.5, "mean_absolute_difference_in_changes_between_members_as_percent_of_their_mean_size": 142.3}, "HSE06 against r²SCAN+rVV10": {"on_each_member's_sign": {"agree": 3, "disagree": 0}, "on_each_pair's_order": {"agree": 0, "disagree": 2, "too_close_to_tell": 1}, "mean_difference": 0.757, "mean_absolute_difference_as_percent_of_the_mean_size": 19.9, "mean_absolute_difference_in_changes_between_members_as_percent_of_their_mean_size": 138.5}}}, {"quantity": "the crystal's ionisation energy through the film's faces, as their mean, in eV", "methods_and_checks": ["Single points, in VASP unless another code is named, on r²SCAN+rVV10 structures that the learned potential PET-MAD searched, at 0 K with static nuclei. One-shot HSE06 is HSE06's energy and levels on r²SCAN+rVV10's orbitals, without self-consistency. The crystals' ionisation energies in HSE06, one-shot or self-consistent, against 9 from photoemission on oxides and GaN: 7% off on average (our mark is 10%), and 3 are too large in size; the changes between them are 71% off (mark 50%), and 24 of 27 go the right way. This missed our marks. A search with twice the effort, from another seed, found a lower form, by over 0.02 J/m², in 3 of 34 films with an ending or moved ions that keep their phase. The largest gain was 0.09 J/m², or 8% of their mean surface energy. The records give the forms so found, but a film with no such start may have missed as much. With hydrogen on the faces, the levels depend on which of several nearly tied arrangements is lowest. In 33 of our first 94 watered films with several forms, those within 0.1 eV of each other differed by over 0.5 eV in the vacuum's step, and by up to 1.9 eV, or 30% of an ionisation energy. One-shot gaps are wider than self-consistent ones by 10% in TiO2, 32% in CeO2, and within 5% of them in our other compounds that had both."], "members": [{"member": "HfO2", "r²SCAN+rVV10": 5.43, "one-shot HSE06": 6.17, "HSE06": 6.07}, {"member": "ZrO2", "r²SCAN+rVV10": 5.47, "one-shot HSE06": 6.2, "HSE06": 6.11}, {"member": "Hf0.5Zr0.5O2", "r²SCAN+rVV10": 5.46, "one-shot HSE06": 6.2, "HSE06": 6.1}], "agreement": {"margin": 0.05, "all methods": {"on_each_member's_sign": {"agree": 3, "disagree": 0}, "on_each_pair's_order": {"agree": 0, "disagree": 0, "too_close_to_tell": 3}}, "one-shot HSE06 against r²SCAN+rVV10": {"on_each_member's_sign": {"agree": 3, "disagree": 0}, "on_each_pair's_order": {"agree": 0, "disagree": 0, "too_close_to_tell": 3}, "mean_difference": 0.737, "mean_absolute_difference_as_percent_of_the_mean_size": 13.5, "mean_absolute_difference_in_changes_between_members_as_percent_of_their_mean_size": null}, "HSE06 against r²SCAN+rVV10": {"on_each_member's_sign": {"agree": 3, "disagree": 0}, "on_each_pair's_order": {"agree": 0, "disagree": 0, "too_close_to_tell": 3}, "mean_difference": 0.64, "mean_absolute_difference_as_percent_of_the_mean_size": 11.7, "mean_absolute_difference_in_changes_between_members_as_percent_of_their_mean_size": null}}}, {"quantity": "the energy of the change from the bare film, against free NH3 and H2O at 0 K, in eV for each (O replaced by NH)", "methods_and_checks": ["Single points, in VASP unless another code is named, on r²SCAN+rVV10 structures that the learned potential PET-MAD searched, at 0 K with static nuclei. One-shot HSE06 is HSE06's energy and levels on r²SCAN+rVV10's orbitals, without self-consistency. It hasn't been checked against measurements. A search with twice the effort, from another seed, found a lower form, by over 0.02 J/m², in 3 of 34 films with an ending or moved ions that keep their phase. The largest gain was 0.09 J/m², or 8% of their mean surface energy. The records give the forms so found, but a film with no such start may have missed as much."], "members": [{"member": "HfO2", "r²SCAN+rVV10": 0.971, "r²SCAN": 1.005, "PBEsol": 0.869, "LDA": 0.861, "one-shot HSE06": 0.912, "HSE06": 0.911}, {"member": "ZrO2", "r²SCAN+rVV10": 1.007, "r²SCAN": 1.02, "PBEsol": 0.912, "LDA": 0.932, "one-shot HSE06": 0.927, "HSE06": 0.927}, {"member": "Hf0.5Zr0.5O2", "r²SCAN+rVV10": 1.003, "r²SCAN": 1.018, "PBEsol": 0.898, "LDA": 0.92, "one-shot HSE06": 0.92, "HSE06": 0.92}], "agreement": {"margin": 0.03, "all methods": {"on_each_member's_sign": {"agree": 3, "disagree": 0}, "on_each_pair's_order": {"agree": 0, "disagree": 0, "too_close_to_tell": 3}}, "r²SCAN against r²SCAN+rVV10": {"on_each_member's_sign": {"agree": 3, "disagree": 0}, "on_each_pair's_order": {"agree": 0, "disagree": 0, "too_close_to_tell": 3}, "mean_difference": 0.0207, "mean_absolute_difference_as_percent_of_the_mean_size": 2.1, "mean_absolute_difference_in_changes_between_members_as_percent_of_their_mean_size": null}, "PBEsol against r²SCAN+rVV10": {"on_each_member's_sign": {"agree": 3, "disagree": 0}, "on_each_pair's_order": {"agree": 1, "disagree": 0, "too_close_to_tell": 2}, "mean_difference": -0.101, "mean_absolute_difference_as_percent_of_the_mean_size": 10.1, "mean_absolute_difference_in_changes_between_members_as_percent_of_their_mean_size": null}, "LDA against r²SCAN+rVV10": {"on_each_member's_sign": {"agree": 3, "disagree": 0}, "on_each_pair's_order": {"agree": 2, "disagree": 0, "too_close_to_tell": 1}, "mean_difference": -0.0893, "mean_absolute_difference_as_percent_of_the_mean_size": 9.0, "mean_absolute_difference_in_changes_between_members_as_percent_of_their_mean_size": null}, "one-shot HSE06 against r²SCAN+rVV10": {"on_each_member's_sign": {"agree": 3, "disagree": 0}, "on_each_pair's_order": {"agree": 0, "disagree": 0, "too_close_to_tell": 3}, "mean_difference": -0.074, "mean_absolute_difference_as_percent_of_the_mean_size": 7.4, "mean_absolute_difference_in_changes_between_members_as_percent_of_their_mean_size": null}, "HSE06 against r²SCAN+rVV10": {"on_each_member's_sign": {"agree": 3, "disagree": 0}, "on_each_pair's_order": {"agree": 0, "disagree": 0, "too_close_to_tell": 3}, "mean_difference": -0.0743, "mean_absolute_difference_as_percent_of_the_mean_size": 7.5, "mean_absolute_difference_in_changes_between_members_as_percent_of_their_mean_size": null}}}, {"quantity": "the mean surface stress, in N/m", "methods_and_checks": ["Single points, in VASP unless another code is named, on r²SCAN+rVV10 structures that the learned potential PET-MAD searched, at 0 K with static nuclei. One-shot HSE06 is HSE06's energy and levels on r²SCAN+rVV10's orbitals, without self-consistency. It hasn't been checked against measurements. A search with twice the effort, from another seed, found a lower form, by over 0.02 J/m², in 3 of 34 films with an ending or moved ions that keep their phase. The largest gain was 0.09 J/m², or 8% of their mean surface energy. The records give the forms so found, but a film with no such start may have missed as much."], "members": [{"member": "HfO2", "r²SCAN+rVV10": 0.68}, {"member": "ZrO2", "r²SCAN+rVV10": 0.68}, {"member": "Hf0.5Zr0.5O2", "r²SCAN+rVV10": 0.71}]}]}